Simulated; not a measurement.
{"material": "amorphous SiO₂/largely crystalline HfO₂ with an oxide layer of 50% V and 50% W", "family": "dipole layers between amorphous silica and largely crystalline hafnia", "design": {"dopant": "V", "codopant": "W", "share": 50}, "added_cations_1e14_per_cm2": {"V": 3.63, "W": 3.63}, "method": "Learned potentials made this structure. NEP89 quenched the two films, and PET-MAD relaxed them, and then, with every mass set to 25 u, melted the middle of the stack at 5000 K, held it at 3200 K for 4.5 ps, cooled it to 1400 K in 9 ps and then to 100 K, and relaxed it. r²SCAN at 500 eV (PAW, Γ point, dipole correction) then relaxed it for up to 12 steps, towards 0.12 eV/Å. Atoms tagged 0 stayed where the potentials put them, and those tagged 2 moved as one body. The undoped stacks' and crystalline oxides' values were calculated beforehand in the DFT code, with the same PAW files. A threshold shift is the vacuum step of a blank, which is the same stack with a layer of HfO₂, less this stack's. Each film's order is measured by the strongest Bragg peak of its outermost 12 cations, which is 1 in a perfect crystal. With only that many atoms, even a glass has a sizeable peak by chance. They are mostly atoms that are held during the melt, so either film can be less ordered nearer the layer. A cell counts only if a chain of bonds to oxygen joins the silica to the hafnia. By our own rule, a bond is within 1.25 times the sum of two covalent radii, or 3.1 Å for Ag, Cd, Hg, Tl, Pb, Bi and Po. This test wasn't applied to the blank's cells, or to those of the check against measurements.", "check_against_measurements": "This method missed its check: for six elements, differences between mean shifts were 0.32 V off, where 0.25 was allowed and predicting no change gives 0.44. That supports a large change's direction, and not its size. The other quantities are unchecked. No measured shift was compared for V. No measured shift was compared for W.", "limits": "There is no silicon channel, gate metal or fixed charge, and the layer was put at the interface by hand. The potentials have no explicit long-range electrostatics. PET-MAD's energies favour large dipoles more than r²SCAN's do, so it probably exaggerates differences between layers. The slab's free faces can set its gap. The melt's height is fixed by an assumed volume for each oxide, which the added thickness mostly repeats.", "zero_of_the_shifts": "The blank only adds HfO₂ to HfO₂, which should shift nothing, yet its vacuum step lies 0.26 ± 0.05 V from that of the stack with no layer, for an unknown cause. So the zero of these shifts is unsure by about that much, and those from the blank were mostly more negative than the measured ones. This layer's mean shift is negative from the blank and positive from the stack with no layer, so the calculation doesn't show which way it moves a threshold.", "threshold_shift_of_all_cells_V": {"mean": -0.227, "standard_error": 0.069, "cells": 107, "mean_from_the_stack_with_no_layer": 0.031}, "r2SCAN": {"vacuum_step_hafnia_less_silica_eV": -1.223, "slab_gap_eV": 2.116, "highest_filled_state_shares": {"Si": 0.0, "O": 0.94, "Hf": 0.06, "V": 0.0, "W": 0.0}, "lowest_empty_state_shares": {"Si": 0.01, "O": 0.26, "Hf": 0.01, "V": 0.67, "W": 0.06}, "threshold_shift_V": -0.018, "largest_force_left_eV_per_angstrom": 0.111, "dopants": {"V": {"effective_coordination_number": 3.94, "oxygen_bond_angstrom": 1.737, "share_of_its_oxygens_on_Si": 0.29, "share_of_its_oxygens_on_Hf": 0.29}, "W": {"effective_coordination_number": 4.26, "oxygen_bond_angstrom": 1.818, "share_of_its_oxygens_on_Si": 0.18, "share_of_its_oxygens_on_Hf": 0.41}}, "strongest_Bragg_peak_of_the_outermost": {"Hf": 1.0, "Si": 0.44}, "fewest_bonds_to_cut_to_part_the_films": 4, "Si_O_Si_bridges": 43, "oxygens_on_one_Si": 10, "O_O_bonds": 0}, "structure_from_the_learned_potentials": {"cell_angstrom": [10.5, 10.5, 30.0], "elements": "Si Si O O O O Si Si O Si Si Si O O Si O O O O O Si Si Si O Si Si O O Si Si O Si O O O O O Si Si O O O O O O O O O O O Si O Si O O O Si O O O Si O O O O O O O O Si Si O O O O O Hf Hf Hf O O O Hf O O O O O Hf O Hf O Hf O O O O Hf O O Hf O Hf Hf Hf O O Hf Hf O Hf O O O O O Hf O O O O O Hf Hf Hf O Hf O Hf O O O O O O Hf O O O O O Hf O Hf O V O O O O O O O V O O O W O O O O W O W O W O O V O V O O", "tags": "111011101000100000101010100111110001000011100110010010100101111001100101112111111212122221212121122212221112112222121112212121122211112222221121111111111111111111111111111111", "positions_angstrom": [[1.302, 9.992, 12.068], [8.048, 1.127, 8.97], [2.115, 5.779, 9.372], [2.651, 1.291, 7.003], [5.848, 0.703, 13.954], [8.036, 9.586, 11.933], [4.661, 8.134, 11.925], [8.625, 1.405, 5.894], [8.882, 7.183, 11.983], [2.862, 2.906, 6.934], [1.826, 6.92, 8.287], [10.411, 3.842, 5.844], [0.829, 8.43, 11.964], [6.499, 3.457, 7.167], [7.624, 4.631, 7.211], [4.256, 3.054, 6.012], [7.015, 5.874, 6.387], [8.949, 10.359, 5.471], [6.217, 7.575, 12.002], [7.37, 8.236, 5.346], [8.913, 0.428, 11.678], [3.783, 0.12, 7.041], [2.619, 4.292, 9.717], [3.461, 9.398, 6.01], [7.676, 8.101, 11.465], [7.291, 8.768, 8.552], [8.755, 1.414, 7.537], [5.372, 2.344, 12.011], [6.538, 1.881, 13.09], [7.843, 3.971, 10.083], [7.958, 1.533, 12.369], [10.476, 7.115, 12.36], [2.096, 7.242, 5.14], [6.136, 8.044, 7.662], [7.091, 1.838, 5.408], [4.116, 9.065, 14.923], [9.135, 4.276, 6.757], [0.604, 6.722, 5.628], [6.324, 7.329, 6.198], [3.176, 3.6, 8.392], [2.29, 10.399, 13.312], [10.429, 0.348, 12.255], [7.374, 2.476, 9.582], [7.843, 4.937, 8.775], [9.776, 2.42, 5.262], [7.58, 7.957, 9.878], [1.671, 8.341, 9.048], [1.421, 3.504, 6.427], [3.222, 7.095, 7.463], [9.348, 3.854, 10.668], [3.409, 7.758, 5.985], [8.639, 8.682, 7.593], [4.233, 3.496, 12.144], [4.869, 7.239, 5.476], [3.945, 8.171, 10.465], [10.0, 7.893, 5.363], [8.78, 8.806, 5.944], [2.194, 10.234, 10.718], [7.026, 10.352, 8.8], [5.907, 6.153, 14.562], [0.232, 4.19, 11.379], [6.983, 4.608, 11.283], [1.357, 3.56, 10.398], [5.224, 0.85, 6.816], [3.758, 9.966, 8.502], [2.985, 2.876, 12.963], [0.508, 5.786, 11.603], [0.204, 5.249, 5.007], [0.657, 6.54, 7.245], [2.916, 9.203, 9.676], [5.748, 2.313, 6.295], [9.128, 0.667, 10.09], [7.932, 2.936, 17.599], [6.233, 9.357, 21.374], [7.891, 2.489, 24.987], [8.642, 0.572, 19.268], [6.911, 4.943, 13.232], [5.085, 4.387, 20.806], [4.944, 7.659, 20.838], [3.681, 6.106, 21.059], [1.173, 7.772, 19.636], [2.641, 5.994, 24.981], [10.062, 7.722, 20.956], [10.333, 2.492, 24.93], [8.793, 2.698, 20.611], [7.893, 5.988, 24.982], [2.634, 9.493, 24.985], [10.287, 7.745, 22.974], [9.038, 7.741, 24.56], [9.022, 5.233, 18.759], [6.451, 9.489, 23.46], [0.789, 2.496, 21.322], [9.038, 0.738, 24.562], [0.862, 4.301, 19.442], [7.564, 4.236, 23.171], [0.452, 4.713, 15.225], [8.953, 6.119, 21.117], [3.785, 0.74, 24.56], [5.037, 0.739, 22.976], [7.566, 0.737, 23.174], [2.026, 2.646, 19.55], [5.038, 7.738, 22.973], [3.785, 7.742, 24.557], [3.787, 4.241, 24.562], [10.047, 0.796, 20.815], [3.672, 9.366, 20.735], [6.027, 2.445, 21.2], [1.201, 5.994, 23.454], [7.54, 9.377, 19.696], [6.206, 7.852, 19.242], [6.451, 5.988, 23.459], [7.565, 7.74, 23.172], [5.037, 4.24, 22.977], [10.288, 0.74, 22.974], [3.402, 1.805, 20.662], [10.334, 5.993, 24.927], [2.22, 5.872, 19.657], [0.974, 0.824, 19.33], [8.867, 5.213, 13.669], [2.315, 7.744, 23.166], [2.316, 0.744, 23.169], [9.234, 8.106, 18.918], [6.45, 2.486, 23.46], [7.226, 2.152, 19.369], [1.198, 9.494, 23.455], [3.474, 4.211, 19.531], [4.839, 0.558, 20.924], [10.329, 9.494, 24.93], [1.202, 2.492, 23.457], [2.64, 2.493, 24.986], [3.717, 7.411, 18.803], [1.273, 6.272, 17.707], [0.99, 5.961, 21.336], [4.635, 9.67, 12.378], [5.076, 9.489, 24.928], [9.038, 4.238, 24.558], [5.082, 2.489, 24.934], [5.084, 5.993, 24.933], [7.886, 9.49, 24.993], [2.316, 4.242, 23.171], [6.152, 5.999, 21.357], [9.907, 4.404, 20.877], [10.288, 4.238, 22.972], [2.09, 9.63, 19.441], [0.387, 3.475, 12.829], [1.675, 3.536, 14.055], [0.137, 7.016, 13.964], [6.218, 5.917, 17.449], [5.737, 8.795, 16.888], [6.882, 3.168, 14.001], [6.168, 0.401, 19.423], [4.028, 6.738, 16.101], [6.507, 4.162, 19.307], [4.189, 6.075, 14.323], [8.354, 5.198, 16.139], [1.438, 2.345, 15.028], [8.884, 9.409, 21.177], [4.054, 10.482, 14.034], [3.522, 0.03, 18.252], [3.825, 7.188, 13.003], [9.715, 7.314, 16.248], [5.26, 2.105, 17.764], [7.707, 4.72, 17.747], [2.892, 4.971, 14.55], [5.072, 7.342, 17.488], [0.931, 9.655, 21.266], [0.151, 7.661, 17.719], [3.852, 4.189, 10.745], [1.125, 9.122, 17.486], [9.772, 5.802, 14.97], [2.584, 2.443, 17.609], [3.87, 1.404, 17.247], [4.832, 4.726, 13.024], [3.777, 1.152, 15.469]]}, "structure_after_r2SCAN": {"cell_angstrom": [10.5, 10.5, 30.0], "elements": "Si Si O O O O Si Si O Si Si Si O O Si O O O O O Si Si Si O Si Si O O Si Si O Si O O O O O Si Si O O O O O O O O O O O Si O Si O O O Si O O O Si O O O O O O O O Si Si O O O O O Hf Hf Hf O O O Hf O O O O O Hf O Hf O Hf O O O O Hf O O Hf O Hf Hf Hf O O Hf Hf O Hf O O O O O Hf O O O O O Hf Hf Hf O Hf O Hf O O O O O O Hf O O O O O Hf O Hf O V O O O O O O O V O O O W O O O O W O W O W O O V O V O O", "tags": "111011101000100000101010100111110001000011100110010010100101111001100101112111111212122221212121122212221112112222121112212121122211112222221121111111111111111111111111111111", "positions_angstrom": [[1.286, 9.93, 12.114], [8.056, 1.119, 8.977], [2.095, 5.773, 9.372], [2.651, 1.291, 7.003], [5.777, 0.741, 14.006], [8.099, 9.507, 11.95], [4.658, 8.14, 11.939], [8.625, 1.405, 5.894], [8.83, 7.063, 12.008], [2.862, 2.906, 6.934], [1.826, 6.92, 8.287], [10.411, 3.842, 5.844], [0.762, 8.384, 11.997], [6.499, 3.457, 7.167], [7.624, 4.631, 7.211], [4.256, 3.054, 6.012], [7.015, 5.874, 6.387], [8.949, 10.359, 5.471], [6.207, 7.56, 11.993], [7.37, 8.236, 5.346], [8.915, 0.386, 11.697], [3.783, 0.12, 7.041], [2.598, 4.285, 9.719], [3.461, 9.398, 6.01], [7.68, 8.047, 11.466], [7.291, 8.768, 8.552], [8.755, 1.414, 7.537], [5.364, 2.338, 11.998], [6.505, 1.863, 13.095], [7.841, 3.969, 10.081], [7.912, 1.451, 12.384], [10.424, 7.07, 12.43], [2.096, 7.242, 5.14], [6.136, 8.044, 7.662], [7.091, 1.838, 5.408], [4.226, 8.969, 14.946], [9.135, 4.276, 6.757], [0.604, 6.722, 5.628], [6.324, 7.329, 6.198], [3.176, 3.6, 8.392], [2.269, 10.266, 13.385], [10.433, 0.325, 12.272], [7.387, 2.472, 9.58], [7.843, 4.937, 8.775], [9.776, 2.42, 5.262], [7.594, 7.953, 9.875], [1.675, 8.342, 9.047], [1.421, 3.504, 6.427], [3.222, 7.095, 7.463], [9.327, 3.854, 10.716], [3.409, 7.758, 5.985], [8.639, 8.682, 7.593], [4.216, 3.478, 12.159], [4.869, 7.239, 5.476], [3.954, 8.174, 10.47], [10.0, 7.893, 5.363], [8.78, 8.806, 5.944], [2.186, 10.185, 10.768], [7.026, 10.352, 8.8], [5.919, 6.137, 14.563], [0.225, 4.161, 11.422], [6.953, 4.61, 11.255], [1.331, 3.558, 10.402], [5.224, 0.85, 6.816], [3.758, 9.966, 8.502], [2.992, 2.839, 13.002], [0.504, 5.747, 11.696], [0.204, 5.249, 5.007], [0.657, 6.54, 7.245], [2.918, 9.2, 9.685], [5.748, 2.313, 6.295], [9.122, 0.645, 10.107], [7.857, 2.746, 17.8], [6.2, 9.178, 21.595], [7.833, 2.306, 25.218], [8.59, 0.395, 19.496], [6.899, 4.947, 13.202], [5.053, 4.212, 21.022], [4.931, 7.469, 21.046], [3.651, 5.932, 21.248], [1.157, 7.606, 19.845], [2.583, 5.811, 25.212], [10.04, 7.54, 21.179], [10.274, 2.309, 25.161], [8.737, 2.509, 20.856], [7.835, 5.805, 25.213], [2.576, 9.31, 25.216], [10.228, 7.562, 23.204], [8.979, 7.558, 24.791], [8.94, 4.966, 19.085], [6.392, 9.306, 23.691], [0.74, 2.317, 21.547], [8.98, 0.555, 24.793], [0.818, 4.118, 19.663], [7.506, 4.053, 23.401], [0.49, 4.716, 15.238], [8.933, 5.949, 21.382], [3.726, 0.557, 24.791], [4.979, 0.556, 23.206], [7.508, 0.554, 23.405], [1.967, 2.452, 19.752], [4.979, 7.555, 23.204], [3.727, 7.559, 24.788], [3.729, 4.058, 24.793], [9.994, 0.615, 21.043], [3.658, 9.155, 20.905], [5.958, 2.261, 21.421], [1.143, 5.811, 23.685], [7.49, 9.201, 19.912], [6.182, 7.674, 19.448], [6.393, 5.805, 23.69], [7.507, 7.557, 23.403], [4.979, 4.056, 23.208], [10.23, 0.557, 23.205], [3.312, 1.514, 20.837], [10.276, 5.81, 25.158], [2.176, 5.681, 19.864], [0.892, 0.641, 19.55], [8.777, 5.196, 13.884], [2.257, 7.561, 23.397], [2.258, 0.56, 23.4], [9.212, 7.909, 19.116], [6.392, 2.303, 23.691], [7.185, 1.979, 19.599], [1.14, 9.311, 23.686], [3.414, 3.988, 19.792], [4.803, 0.363, 21.154], [10.271, 9.311, 25.16], [1.143, 2.309, 23.688], [2.582, 2.31, 25.217], [3.706, 7.139, 18.937], [1.181, 6.09, 17.926], [0.959, 5.784, 21.555], [4.649, 9.668, 12.412], [5.018, 9.306, 25.158], [8.98, 4.054, 24.788], [5.024, 2.306, 25.165], [5.025, 5.81, 25.164], [7.828, 9.306, 25.224], [2.258, 4.059, 23.401], [6.119, 5.812, 21.583], [9.864, 4.225, 21.098], [10.229, 4.055, 23.203], [2.052, 9.479, 19.665], [0.38, 3.424, 12.864], [1.681, 3.522, 14.087], [0.032, 7.014, 14.039], [6.246, 5.764, 17.589], [5.662, 8.666, 17.118], [6.882, 3.172, 13.963], [6.115, 0.242, 19.637], [4.077, 6.616, 16.169], [6.427, 3.974, 19.501], [4.201, 6.056, 14.329], [8.506, 5.044, 16.432], [1.48, 2.344, 15.088], [8.848, 9.216, 21.384], [4.038, 10.412, 14.109], [3.442, -0.163, 18.409], [3.832, 7.178, 13.011], [9.735, 7.257, 16.394], [5.147, 1.909, 17.9], [7.697, 4.534, 17.948], [2.888, 4.96, 14.537], [5.042, 7.16, 17.626], [0.894, 9.477, 21.502], [0.126, 7.527, 17.914], [3.81, 4.179, 10.771], [1.117, 8.98, 17.715], [9.768, 5.78, 15.117], [2.476, 2.257, 17.798], [3.758, 1.216, 17.4], [4.825, 4.714, 13.031], [3.703, 0.976, 15.6]]}, "notes_on_the_results": {"note": "This is one small cell. Its step scatters from cell to cell by 0.6 to 1.2 V, depending on the layer, so only the mean of many is a prediction. A state's shares are as the DFT code divides it among the atoms, and another division would give other shares. In 26 of the 107 cells in the mean, cutting 3 bonds or fewer would part the two films. The other 81 have a mean shift of −0.27 ± 0.08 V."}, "run_times": ["melt and quench of 2 cells with the learned potential PET-MAD, 64 runs (174 atoms): 2,150 to 5,982 s each on 4 vCPUs (AMD EPYC, Intel Xeon).", "r²SCAN relaxation, 128 runs (174 atoms): 134 to 1,128 s each on 16 vCPUs (AMD EPYC, Intel Xeon).", "HSE06 single point (174 atoms): 727 s on 16 vCPUs (AMD EPYC)."]}